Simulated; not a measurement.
{"formula": "BiSbTe3", "space_group": "R3m", "property": "point defect", "of": {"defect": "interstitial Sb"}, "method": {"name": "r²SCAN+rVV10 supercell at one k-point, searched from several starting structures in PBEsol, corrected for its size, and set against HSE06's band edges", "program": "VASP 6.6.1, with our DFT code for the band edges and the permittivity, and pydefect 0.10.1 for the correction", "known_error": "This sort of defect wasn't checked systematically, but donors' levels deeper than 0.1 eV were 0.4 eV from measured ones on average, and anion vacancies' 0.6 eV; formation energies were 0.5 eV off for Schottky and Frenkel pairs, nearly all in halides, and a like calculation of neutral oxygen vacancies was 0.8 eV off."}, "notes": ["The remaining notes are on the crystal's structure and ground state.", "Without spin–orbit coupling, the gap in r²SCAN+rVV10 of a compound of Pb, Bi or Po can be far wider than the real one, as it is in PbTe and Bi₂Te₃.", "With spin–orbit coupling a gap in r²SCAN+rVV10 is usually too narrow, so it needn't be nearer the real one than the gap without."], "caution": "Some of these results are doubtful; see the notes after them.", "values": {"host_band_gap_eV": 0.64, "stable_charges": [3, -1], "further_charges_may_be_stable": true, "transition_levels": [{"charges": "+3/-1", "above_valence_band_eV": 0.62, "below_conduction_band_eV": 0.03}], "formation_energy_with_fermi_level_at_valence_band_top_eV": {"+3": 0.34, "-1": 2.81}, "formation_energy_with_fermi_level_in_mid_gap_eV": 1.3, "growth_for_these_energies": {"favours_the_defect": "most", "chemical_potentials_from_elements_at_0_K_eV": {"Sb": 0.0}, "in_equilibrium_with": ["elemental Sb"]}, "opposite_growth": {"chemical_potentials_from_elements_at_0_K_eV": {"Sb": -0.33}, "in_equilibrium_with": ["elemental Te", "solid Bi₂Te₃ from the Materials Project"], "adds_to_formation_energy_eV": 0.33}}, "structure": {"cell": {"a": 4.338, "c": 31.251}, "sites": [["Bi", "3a", 0, 0, 0], ["Sb", "3a", 0, 0, 0.2046], ["Te", "3a", 0, 0, 0.3893], ["Te", "3a", 0, 0, 0.6006], ["Te", "3a", 0, 0, 0.8181]], "relaxed_in": "r²SCAN+rVV10", "starting_structure": "a calculated one from the Materials Project"}, "ground_state": {"method": "r²SCAN+rVV10", "program": "our DFT code", "energy_above_hull_meV_per_atom": 2, "magnetic_order": "none"}, "notes_on_the_results": {"notes": ["Charges from +3 to −1 were calculated, in a supercell of 50 atoms whose images lie 11.5 Å apart. There, at one mean-value k-point, away from Γ, VASP relaxed 20 defect structures with PBEsol, and then, with r²SCAN+rVV10, the best at each charge that the defect held. A relaxation stops, often at its first step in the second functional, once it is predicted to gain under 4 meV more in the first or 8 meV in the second, and that gain is counted. One that runs out of steps may have up to 50 meV left. The size correction (after Kumagai and Oba) uses a static permittivity of 23 to 150 by axis, from our DFT code's perturbation theory with r²SCAN. That functional gives this crystal a direct gap of only 0.51 eV, so the permittivity is a rough one, from a coarse k-mesh that avoids the points of high symmetry.", "Aligned by the mean electrostatic potential, HSE06's valence-band top lies 0.14 eV below r²SCAN+rVV10's, and its conduction-band bottom 0.03 eV above r²SCAN+rVV10's, whose gap is 0.47 eV with the supercell's settings. Spin–orbit coupling is left out, and may narrow that gap by up to about 1 eV. Unless it is said below, a deep level stays put while those edges move, so its depth changes by that edge's shift.", "The level (+3/−1) takes more than one electron at once, but there the charge +2 lies 0.02 eV higher by a hydrogen-like estimate, +1 lies 0.04 eV higher by a hydrogen-like estimate and 0 lies 0.06 eV higher by a hydrogen-like estimate, so near that a negative U isn't shown.", "At a charge of +3, it has 6 Te at 2.99 to 3.02 Å, 1 Sb at 3.53 Å and 1 Bi at 3.59 Å. At a charge of −1, it has 2 Te at 2.73 to 3.21 Å and 2 Bi at 2.94 to 3.01 Å, and one Te atom has moved 1.7 Å away from it.", "These energies put the crystal 2 meV per atom above its competing phases of other formulas, which is within the functional's error, so it is taken as level with them, which narrows the chemical potentials' range or fixes them.", "The search stops at a charge of +3, though the defect has more electrons to lose. So a level may be missing, and the formation energy too high where the Fermi level is low.", "The level (+3/−1) lies so near the conduction-band bottom that the charge −1 may not be stable. Only its likeliest places were calculated, so a lower one may have been missed. Only the nearest neighbours are listed, so longer bonds may be left out."]}, "run_times": {"this_property": ["Our DFT code, r²SCAN single point, 2 runs (5 atoms): 9 s (64 k-points) and 10 s (338 k-points) on 4 vCPUs.", "Our DFT code, r²SCAN single point with band energies, 4 runs (5 atoms): from 8 s (144 k-points, bands at 14 k-points) to 15 s (144 k-points, bands at 88 k-points) on 4 vCPUs, summing to 39 s.", "Our DFT code, HSE06 single point with band energies (5 atoms, 100 k-points, bands at 9 k-points): 97 s on 16 vCPUs (AMD EPYC).", "Our DFT code, r²SCAN DFPT permittivity and Born charges with their ground state (5 atoms, 50 k-points): 2.5 min on 4 vCPUs (AMD EPYC).", "Our DFT code, r²SCAN DFPT Γ-point phonons with their ground state (5 atoms, 50 k-points): 6.8 min on 4 vCPUs (Intel Xeon 6975P-C).", "pydefect, finite-size charge corrections, 22 runs: 2 to 4 s each on 4 vCPUs, summing to 62 s.", "Its runs, timed or not, include those on the perfect crystal, and any on an element, but not those behind its hull of competing phases."]}}